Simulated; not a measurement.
{"material": "amorphous Si₁₁Se₈₉", "nominal_atomic_percent": {"Se": 89.0, "Si": 11.0}, "how_its_cells_were_made": "A learned potential (a NEP) cooled 6 melts of about 100 atoms (starting temperature 1200 K) at 0.7 K/ps, under 0.3 GPa, and another, PET-MAD, annealed them. VASP, in r²SCAN+rVV10 without spin, then relaxed each glass's atoms and volume at 0 K. The melts were cooled under a load, which was chosen to bring six trial glasses near their measured densities. So fast a quench leaves more disorder than a real glass has, and the composition may really crystallise or unmix.", "cell": "Number 1 of 6. One cell's values scatter about the glass's.", "atoms_in_the_cell": {"Se": 89, "Si": 11}, "structure": {"method": "A learned potential's quench, last relaxed in r²SCAN+rVV10 by our DFT code.", "cubic_cell_side_angstrom": 14.552, "positions_angstrom": {"Se": [[6.07, 7.05, 10.54], [13.77, 13.77, 0.99], [11.16, 3.97, 1.6], [12.26, 11.01, 3.13], [10.18, 8.52, 4.12], [11.45, 1.84, 7.63], [13.15, 0.31, 7.95], [1.74, 11.31, 8.17], [12.02, 3.22, 11.82], [11.05, 11.61, 10.86], [0.04, 3.15, 6.06], [9.52, 6.55, 5.17], [5.34, 7.93, 3.8], [12.86, 9.73, 8.64], [3.88, 8.52, 2.05], [13.07, 11.02, 6.67], [9.23, 1.38, 0.85], [0.52, 5.1, 7.35], [2.0, 4.37, 10.82], [5.44, 10.51, 8.88], [4.43, 13.74, 6.76], [8.42, 8.99, 7.6], [9.73, 7.8, 9.2], [4.02, 10.71, 5.12], [12.4, 11.86, 0.95], [10.14, 7.84, 1.81], [9.75, 3.45, 11.14], [7.32, 0.89, 6.61], [9.99, 9.78, 0.31], [7.21, 8.68, 11.8], [6.13, 8.71, 13.88], [6.57, 6.21, 2.78], [1.97, 0.9, 8.27], [10.27, 8.53, 12.91], [12.65, 13.16, 11.76], [14.07, 2.44, 2.81], [5.83, 13.63, 3.44], [12.55, 8.56, 12.18], [2.54, 12.04, 2.11], [7.62, 11.57, 5.98], [4.03, 4.17, 9.66], [8.53, 3.97, 7.68], [9.37, 11.87, 12.47], [5.9, 4.72, 13.61], [1.06, 0.57, 12.42], [13.53, 6.47, 12.58], [5.89, 1.74, 1.25], [7.9, 3.13, 3.78], [4.18, 7.13, 7.69], [3.56, 12.99, 10.89], [14.35, 12.55, 10.14], [2.85, 9.11, 10.83], [11.39, 12.62, 6.33], [4.3, 2.94, 2.51], [2.88, 6.19, 14.11], [1.0, 7.36, 0.53], [12.48, 7.39, 1.4], [5.27, 4.21, 5.86], [8.91, 14.18, 12.29], [2.22, 4.16, 13.18], [0.07, 1.71, 9.24], [2.42, 0.25, 14.35], [12.41, 5.55, 2.81], [4.92, 10.72, 13.9], [2.16, 13.89, 3.54], [9.08, 5.52, 11.93], [2.11, 5.64, 3.91], [8.14, 5.22, 14.07], [12.94, 2.62, 0.78], [0.93, 12.93, 5.27], [6.52, 12.35, 14.53], [13.1, 5.0, 10.77], [1.21, 11.39, 13.36], [0.69, 9.17, 3.66], [10.3, 11.76, 4.42], [10.58, 0.61, 13.61], [13.88, 7.8, 5.05], [5.65, 2.41, 13.57], [6.86, 1.78, 10.38], [4.64, 1.9, 9.46], [2.02, 2.03, 6.05], [7.55, 7.26, 6.26], [9.74, 14.45, 2.62], [2.18, 8.19, 6.98], [10.82, 1.14, 4.3], [13.1, 0.67, 4.06], [7.18, 12.1, 2.2], [10.04, 0.83, 9.29], [11.84, 7.68, 8.17]], "Si": [[5.67, 12.32, 5.33], [7.27, 3.08, 5.98], [1.91, 7.54, 2.62], [1.42, 12.97, 11.71], [3.41, 11.05, 9.72], [2.81, 12.2, 6.34], [4.61, 8.47, 9.5], [8.15, 1.85, 8.5], [5.87, 4.2, 3.66], [1.13, 6.59, 5.76], [1.27, 12.94, 0.47]]}}, "density": {"method": "The volume that VASP's r²SCAN+rVV10 gave after the learned potential's quench.", "known_error": "It was about 4% under the measured density in 32 chalcogenide glasses and films.", "g_per_cm3": 3.95}, "thermal_conductivity": {"method": "Calculated by the harmonic theory of Allen and Feldman, in r²SCAN+rVV10 without spin, by our plane-wave PAW DFT code. That relaxed the cell's atoms again at its volume, to 0.003 eV/Å, and found its force constants by perturbation theory, at 300 eV and Γ. They were interpolated to 4×4×4 wavevectors, with the long-ranged forces of the Born charges. A mode's diffusivity sums its couplings to the others by the heat flux, and we gave that sum's delta function a Gaussian's standard deviation of 0.38 meV, which is four spacings of the lower half of the modes. The modes have Bose–Einstein statistics, and the structure is frozen at every temperature. Anharmonicity, the long free paths of sound waves, any electrons' heat and a film's interfaces are left out.", "known_error": "It usually reads low, and it failed its check on changes. For about 35 chalcogenide glasses and films at room temperature, it gave a median of about 0.75 of the measured value, and 0.6 to 1.15 for eight in ten. Most bulk selenides read about 0.7, as did Ge₂Sb₂Te₅, the best-measured film, while one laboratory's films and two Te-rich glasses mostly read high. It followed the changes among bulk Ge–Ga–Se glasses, but among like tellurides it did worse than assuming none. Other temperatures are unchecked, and many such glasses soften or crystallise below 600 K.", "at_300_k_w_per_m_k": 0.124, "along_x_y_and_z_at_300_k_w_per_m_k": [0.12, 0.107, 0.146], "by_temperature_w_per_m_k": {"100 K": 0.114, "150 K": 0.119, "200 K": 0.122, "250 K": 0.124, "300 K": 0.124, "400 K": 0.125, "500 K": 0.126, "600 K": 0.126}}, "dielectric_response": {"method": "Perturbation theory in r²SCAN+rVV10 by our DFT code, on one shifted k-point, with the ions' part from the harmonic modes at Γ. One soft mode can dominate that part in a cell.", "known_error": "These weren't checked against measurements, and defect levels in a quenched cell's gap can inflate them. In 99 chalcogenide cells the electronic constant was a median 6% above that of a method in VASP, and the static one 9%.", "electronic_dielectric_constant": 6.76, "static_dielectric_constant": 8.93, "mean_born_charges_e": {"Se": -0.3, "Si": 2.4}}, "run_times": ["r²SCAN+rVV10 relaxation, perturbation theory with a field and Allen–Feldman sums in our DFT code (100 atoms): 1,066 s on 16 vCPUs (AMD EPYC)."]}